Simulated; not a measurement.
{"material": "amorphous Si₀.₉Hf₀.₁O₂ on GaP", "family": "amorphous insulators on silicon, germanium and other cubic channels", "design": {"channel": "GaP", "host": "Si", "guest": "Hf", "share": 0.1, "nitrogen": 0}, "what": "one cell of amorphous Si₀.₉Hf₀.₁O₂", "formula": "Hf4O76Si34", "method": "Quenched from the melt with the learned potential PET-MAD, which also gave the vibrations, and relaxed with its cell in r²SCAN (our DFT code). The gap with vibrations is from one snapshot, so its difference from the gap at rest is noisy. A gap is at Γ. It passes over one filled level for every 20 anions, and up to as many empty ones that are spread over fewer than ten atoms. The optical permittivity is from r²SCAN in VASP.", "check_against_measurements": {"summary": "This method failed its check, against internal photoemission from one group on 12 channels and photoemission from seven groups on silicon. Between channels, a change in the insulator's conduction edge over the channel's valence edge was 0.68 eV off (root mean square), where 0.5 was allowed and predicting no change gives 0.70. A change of insulator was 0.69 eV off for electrons, against 0.64, and 0.87 for holes, against 0.92. Without silica, both were about twice as far off as predicting no change. Against internal photoemission, the conduction edges of insulators other than silica lay 0.5 eV too low on silicon, on average, and 0.5 eV too high on germanium. Barriers for holes were 0.7 eV too high on average, and Al₂O₃'s and HfO₂'s on silicon 0.9 to 2.3 eV too high. Nine of the alloy channels weren't compared, SiGe among them. The channel's gap, which the barrier for electrons subtracts, is unchecked, as are the density, the permittivity and the bonds.", "properties": {}}, "caveats": ["By our own rule, a cell is partly crystallised if its cations' strongest Bragg peak is over half a perfect crystal's. Glassy ones have 0.15 to 0.4 of it, and some lie between.", "The hybrid's gaps of these glasses can miss those of real films by about 2 eV either way. Silica's is 9.9 eV against a measured 8.9 (Afanas'ev and Stesmans, 2000)."], "quench_ps": 13.8, "partly_crystallised": false, "density_g_cm3": 2.766, "optical_permittivity_zz": 2.232, "gap_ev": {"r2scan": 6.096, "hse06": 7.259, "dielectric_dependent_pbe0": 10.09, "dielectric_dependent_pbe0_with_vibrations": 9.027}, "cations": {"Hf": {"anions_around": 5.25, "median_bond_angstrom": 1.99}, "Si": {"anions_around": 4.0, "median_bond_angstrom": 1.622}}, "largest_force_left_ev_angstrom": 0.049, "structure_from_learned_potential": {"lattice_angstrom": [[11.946, 0.0, 0.0], [0.0, 11.946, 0.0], [0.0, 0.0, 11.946]], "sites_fractional": [["O", 0.477, 0.8735, 0.4598], ["O", 0.218, 0.6583, 0.9943], ["O", 0.1387, 0.3243, 0.6796], ["Si", 0.2259, 0.3001, 0.5759], ["O", 0.3724, 0.2392, 0.2358], ["Si", 0.3435, 0.9169, 0.8124], ["Si", 0.8003, 0.1672, 0.06], ["O", 0.9833, 0.3612, 0.4816], ["O", 0.7261, 0.0666, 0.1096], ["O", 0.426, 0.1889, 0.0253], ["O", 0.5763, 0.3265, 0.5958], ["O", 0.9263, 0.276, 0.6803], ["O", 0.2768, 0.2499, 0.8794], ["O", 0.065, 0.1218, 0.6417], ["O", 0.1645, 0.2343, 0.4749], ["Si", 0.8981, 0.5254, 0.1773], ["Si", 0.5323, 0.3809, 0.4704], ["Si", 0.1915, 0.8942, 0.5901], ["O", 0.0573, 0.9205, 0.6003], ["Si", 0.4014, 0.2922, 0.1134], ["O", 0.9681, 0.451, 0.0853], ["Si", 0.1477, 0.6425, 0.5895], ["Si", 0.9556, 0.0897, 0.8854], ["Si", 0.7659, 0.6987, 0.8594], ["O", 0.3488, 0.7391, 0.2336], ["O", 0.5824, 0.1932, 0.2667], ["O", 0.2556, 0.915, 0.7089], ["O", 0.4663, 0.4882, 0.5216], ["Si", 0.5376, 0.7635, 0.7504], ["O", 0.2895, 0.3558, 0.0709], ["O", 0.921, 0.864, 0.0887], ["O", 0.327, 0.2346, 0.632], ["Hf", 0.3648, 0.6215, 0.9225], ["O", 0.0474, 0.0146, 0.1964], ["O", 0.4795, 0.1847, 0.8083], ["O", 0.8382, 0.1403, 0.931], ["Si", 0.336, 0.5263, 0.5265], ["O", 0.0857, 0.7863, 0.8664], ["Si", 0.9005, 0.3693, 0.5851], ["O", 0.2694, 0.4104, 0.5136], ["O", 0.723, 0.3543, 0.7566], ["Hf", 0.4773, 0.1845, 0.6471], ["O", 0.6809, 0.151, 0.6489], ["O", 0.0074, 0.5861, 0.9033], ["O", 0.9157, 0.6493, 0.1266], ["Si", 0.2957, 0.6274, 0.2949], ["Si", 0.451, 0.6588, 0.1809], ["Si", 0.0332, 0.9393, 0.0845], ["Hf", 0.652, 0.3652, 0.203], ["O", 0.7795, 0.3269, 0.5396], ["O", 0.0638, 0.6473, 0.6953], ["O", 0.8777, 0.4798, 0.6638], ["Si", 0.6506, 0.7862, 0.2847], ["O", 0.4501, 0.0397, 0.5866], ["Si", 0.9601, 0.1117, 0.2386], ["Si", 0.0726, 0.2967, 0.3976], ["O", 0.6657, 0.7718, 0.4204], ["O", 0.6679, 0.929, 0.5827], ["O", 0.0879, 0.578, 0.4835], ["O", 0.3267, 0.4669, 0.8877], ["O", 0.4601, 0.6641, 0.7959], ["O", 0.5681, 0.6892, 0.2386], ["O", 0.4693, 0.8806, 0.7762], ["O", 0.7705, 0.4832, 0.1917], ["Si", 0.7283, 0.0483, 0.5572], ["Si", 0.4579, 0.1889, 0.3268], ["O", 0.3014, 0.8211, 0.9026], ["O", 0.9008, 0.4043, 0.8787], ["O", 0.5574, 0.7469, 0.6171], ["O", 0.0202, 0.2034, 0.3187], ["O", 0.6141, 0.4036, 0.3696], ["Si", 0.8402, 0.7574, 0.1045], ["O", 0.1438, 0.8621, 0.0656], ["Si", 0.0808, 0.5326, 0.3532], ["O", 0.4649, 0.6497, 0.0482], ["Si", 0.0481, 0.2316, 0.7188], ["O", 0.1253, 0.4045, 0.3352], ["O", 0.9343, 0.01, 0.7761], ["Si", 0.3809, 0.1639, 0.8995], ["O", 0.7307, 0.2796, 0.0867], ["O", 0.2667, 0.5833, 0.6297], ["O", 0.4174, 0.0671, 0.3688], ["O", 0.8555, 0.0558, 0.301], ["O", 0.8831, 0.7334, 0.7981], ["Si", 0.0098, 0.687, 0.8134], ["O", 0.3405, 0.0355, 0.8772], ["O", 0.0236, 0.0198, 0.9768], ["Si", 0.2498, 0.369, 0.941], ["O", 0.0381, 0.1921, 0.8467], ["Si", 0.7013, 0.2877, 0.6416], ["O", 0.3195, 0.6154, 0.427], ["O", 0.1635, 0.6101, 0.2771], ["O", 0.1184, 0.398, 0.9338], ["O", 0.1868, 0.7655, 0.552], ["O", 0.3881, 0.5454, 0.232], ["Si", 0.1812, 0.7833, 0.9632], ["Si", 0.8149, 0.4532, 0.7862], ["Si", 0.3989, 0.9829, 0.4746], ["Si", 0.0004, 0.4602, 0.9541], ["O", 0.5094, 0.3741, 0.1232], ["Hf", 0.6914, 0.0535, 0.2719], ["O", 0.956, 0.5322, 0.3016], ["O", 0.6828, 0.0909, 0.4405], ["O", 0.2665, 0.9577, 0.4949], ["O", 0.66, 0.7646, 0.8084], ["O", 0.7661, 0.7738, 0.216], ["O", 0.7529, 0.5637, 0.8342], ["O", 0.8628, 0.0363, 0.5734], ["Si", 0.5935, 0.8323, 0.5188], ["O", 0.7689, 0.7321, 0.991], ["O", 0.9188, 0.1791, 0.1283], ["Si", 0.9763, 0.0187, 0.6467], ["O", 0.6095, 0.9127, 0.2644], ["O", 0.4575, 0.2681, 0.4406]]}, "structure_after_r2scan": {"lattice_angstrom": [[11.848, -0.037, 0.061], [-0.037, 12.423, -0.418], [0.061, -0.418, 11.779]], "sites_fractional": [["O", 0.4705, 0.8881, 0.4629], ["O", 0.2274, 0.6709, 0.9762], ["O", 0.1454, 0.3114, 0.6925], ["Si", 0.2366, 0.3078, 0.5878], ["O", 0.363, 0.2376, 0.2372], ["Si", 0.3391, 0.9212, 0.8013], ["Si", 0.8073, 0.1612, 0.0681], ["O", 0.0012, 0.3526, 0.4968], ["O", 0.7311, 0.0644, 0.1106], ["O", 0.4145, 0.1827, 0.0262], ["O", 0.5819, 0.322, 0.594], ["O", 0.9324, 0.2756, 0.6945], ["O", 0.2769, 0.2514, 0.8773], ["O", 0.0604, 0.1192, 0.6335], ["O", 0.1869, 0.2375, 0.4778], ["Si", 0.894, 0.5299, 0.1813], ["Si", 0.5306, 0.3757, 0.4775], ["Si", 0.1855, 0.8891, 0.5752], ["O", 0.0521, 0.9203, 0.5869], ["Si", 0.3956, 0.2874, 0.1163], ["O", 0.9727, 0.4676, 0.0838], ["Si", 0.1485, 0.6467, 0.5819], ["Si", 0.9621, 0.0831, 0.887], ["Si", 0.7589, 0.6946, 0.8593], ["O", 0.3455, 0.7241, 0.2389], ["O", 0.5749, 0.1886, 0.2686], ["O", 0.2537, 0.9089, 0.6942], ["O", 0.4655, 0.4806, 0.5352], ["Si", 0.5341, 0.7665, 0.745], ["O", 0.2902, 0.3567, 0.0736], ["O", 0.9271, 0.8508, 0.0766], ["O", 0.3496, 0.2697, 0.6436], ["Hf", 0.3688, 0.6144, 0.9103], ["O", 0.0372, 0.0068, 0.2009], ["O", 0.4828, 0.1842, 0.8122], ["O", 0.8457, 0.1369, 0.9357], ["Si", 0.3372, 0.5261, 0.5324], ["O", 0.0818, 0.7838, 0.8661], ["Si", 0.911, 0.3587, 0.5966], ["O", 0.2581, 0.4211, 0.5341], ["O", 0.721, 0.3582, 0.7596], ["Hf", 0.483, 0.1865, 0.6504], ["O", 0.681, 0.1573, 0.6561], ["O", 0.0139, 0.5862, 0.8965], ["O", 0.8995, 0.6525, 0.1445], ["Si", 0.3066, 0.6088, 0.2896], ["Si", 0.4556, 0.6621, 0.1744], ["Si", 0.032, 0.9345, 0.0818], ["Hf", 0.6528, 0.364, 0.2081], ["O", 0.7926, 0.3118, 0.5431], ["O", 0.061, 0.6494, 0.6873], ["O", 0.8822, 0.4716, 0.6702], ["Si", 0.6462, 0.8068, 0.2803], ["O", 0.4204, 0.055, 0.5878], ["Si", 0.9597, 0.1088, 0.2479], ["Si", 0.0874, 0.2892, 0.4048], ["O", 0.6631, 0.7967, 0.4164], ["O", 0.6549, 0.9435, 0.5946], ["O", 0.096, 0.571, 0.4768], ["O", 0.3319, 0.4614, 0.8902], ["O", 0.4551, 0.6693, 0.7835], ["O", 0.5712, 0.7065, 0.229], ["O", 0.4677, 0.8815, 0.7723], ["O", 0.7672, 0.4822, 0.1932], ["Si", 0.722, 0.0516, 0.5619], ["Si", 0.4477, 0.1878, 0.326], ["O", 0.2959, 0.8412, 0.8956], ["O", 0.8969, 0.414, 0.8841], ["O", 0.5564, 0.7571, 0.6083], ["O", 0.0318, 0.1914, 0.3312], ["O", 0.6173, 0.3965, 0.3781], ["Si", 0.8383, 0.7585, 0.1064], ["O", 0.1474, 0.8653, 0.0658], ["Si", 0.0877, 0.5163, 0.3468], ["O", 0.4654, 0.6542, 0.0385], ["Si", 0.0521, 0.2229, 0.7241], ["O", 0.1263, 0.39, 0.3336], ["O", 0.9379, 0.0073, 0.7711], ["Si", 0.3759, 0.1639, 0.8953], ["O", 0.7388, 0.2707, 0.1011], ["O", 0.2715, 0.6041, 0.6284], ["O", 0.4067, 0.0712, 0.3664], ["O", 0.848, 0.069, 0.3104], ["O", 0.8792, 0.723, 0.8002], ["Si", 0.0084, 0.6836, 0.8116], ["O", 0.3326, 0.0428, 0.8588], ["O", 0.0226, 0.0119, 0.9771], ["Si", 0.2523, 0.3693, 0.9422], ["O", 0.0463, 0.1804, 0.8501], ["Si", 0.7051, 0.2869, 0.6422], ["O", 0.3305, 0.5936, 0.4214], ["O", 0.1767, 0.578, 0.2663], ["O", 0.1212, 0.4032, 0.9317], ["O", 0.1779, 0.7626, 0.5363], ["O", 0.4103, 0.545, 0.2183], ["Si", 0.1855, 0.7908, 0.9551], ["Si", 0.8122, 0.4557, 0.7907], ["Si", 0.3863, 0.9904, 0.4691], ["Si", 0.0045, 0.4691, 0.951], ["O", 0.5101, 0.3594, 0.128], ["Hf", 0.6838, 0.0592, 0.2727], ["O", 0.9604, 0.5257, 0.3017], ["O", 0.6693, 0.0885, 0.448], ["O", 0.2557, 0.9509, 0.479], ["O", 0.6558, 0.7589, 0.807], ["O", 0.7662, 0.8029, 0.2156], ["O", 0.7445, 0.5635, 0.8341], ["O", 0.8569, 0.0352, 0.5713], ["Si", 0.5859, 0.8478, 0.5206], ["O", 0.7626, 0.7265, 0.9947], ["O", 0.9254, 0.1738, 0.1388], ["Si", 0.9739, 0.0175, 0.639], ["O", 0.5974, 0.9244, 0.2612], ["O", 0.4499, 0.2718, 0.44]]}, "run_times": ["r²SCAN and HSE06 on the channel's crystal in our DFT code (8 atoms): 15 s on 16 vCPUs (AMD EPYC).", "melt, quench and vibrations of the glass with PET-MAD, 6 runs (114 atoms): 2,569 to 2,647 s each on 4 vCPUs (AMD EPYC).", "r²SCAN relaxation of the glass in our DFT code, 6 runs (114 atoms): 123 to 323 s each on 16 vCPUs (AMD EPYC, Intel Xeon).", "levels of the glass in our DFT code, once with HSE06 and twice with dielectric-dependent PBE0, 6 runs (114 atoms): 223 to 369 s each on 16 vCPUs (AMD EPYC, Intel Xeon).", "melt and quench of the insulator on the channel with PET-MAD, 10 runs (232 atoms): 702 to 1,213 s each on 16 vCPUs (Intel Xeon).", "r²SCAN relaxation of the stack in our DFT code, 10 runs (232 atoms): 145 to 321 s each on 16 vCPUs (AMD EPYC, Intel Xeon)."]}